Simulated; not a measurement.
{"formula": "Fe2Pt", "space_group": "Immm", "property": "plasma frequency and Fermi velocity", "method": {"name": "r²SCAN", "program": "The DFT code and BoltzTraP2 26.3.1", "known_error": "In our tests on 28 metals, its plasma frequencies missed the measured ones by 13% in the median and were mostly too high, most of all in the magnets Fe and FeSn, at 1.7 and 2.6 times the measured."}, "notes": ["BoltzTraP2 interpolated the bands from 787 irreducible k-points. The sums over the Fermi surface are at 300 K, without spin–orbit coupling. The plasma frequency is Drude's, unscreened. All electrons are taken to have one mean free path λ, which isn't calculated. Correlations that make electrons heavier are left out.", "These are the figures of the magnetic order that is given, and can change much with that order.", "The remaining notes are on the crystal's structure and ground state.", "r²SCAN puts the magnetic metals Cr, Fe and Co too low in energy beside many of their compounds, so one that has been made can seem unstable, most of all where that element is among its competing phases.", "r²SCAN can give a metal moments that are too large, or that the real one lacks, and can choose the wrong order."], "structure": {"cell": {"a": 2.753, "b": 3.356, "c": 8.675}, "sites": [["Fe", "4i", 0, 0, 0.3275], ["Pt", "2a", 0, 0, 0]], "relaxed_in": "r²SCAN", "starting_structure": "a calculated one from the Alexandria database"}, "values": {"plasma_frequency_eV": 6.28, "rms_fermi_velocity_1e5_m_per_s": 5.99, "resistivity_times_mean_free_path_1e-16_ohm_m2": 9.51, "lowest_plasma_frequency_eV": 6.2, "highest_plasma_frequency_eV": 6.38, "resistivity_times_mean_free_path_along_best_axis_1e-16_ohm_m2": 8.23, "resistivity_times_mean_free_path_along_worst_axis_1e-16_ohm_m2": 11.1, "spin_polarisation_of_current_percent": 55}, "ground_state": {"method": "r²SCAN", "program": "dft", "energy_above_hull_meV_per_atom": 32, "magnetic_order": "ferromagnetic"}, "notes_on_the_results": {"notes": ["The plasma frequency is 6.38 eV along b, 6.26 along c and 6.20 along a, with a root mean square of 6.28.", "The resistivity times λ is 8.23 × 10⁻¹⁶ Ω m² along b, 9.67 along a and 11.1 along c, with a harmonic mean of 9.51.", "The mean plasma frequency is 5.54 eV for the majority spin and 2.96 eV for the minority spin, which add in squares. In these sums the two spins have 0.13 and 0.44 states per eV and atom, with root-mean-square velocities of 11.2 and 3.21 × 10⁵ m/s. With one relaxation time, the current's spin polarisation is 55%, in favour of the majority spin."]}, "run_times": {"this_property": ["r²SCAN single point with band energies, 3 runs (3 atoms, 5,400 k-points, spin-polarised): from 15 s (bands at 320 k-points) to 17 s (bands at 787 k-points) on 16 vCPUs (AMD EPYC), summing to 49 s.", "BoltzTraP2, band interpolation and Boltzmann transport, 2 runs (3 atoms, 7 bands): 21 s (306 irreducible k-points) and 24 s (787 irreducible k-points) on 4 vCPUs (AMD EPYC).", "Together these used 16 vCPU-minutes."]}}